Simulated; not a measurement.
{"formula": "LaCu6Ge2", "space_group": "P4/mmm", "property": "plasma frequency and Fermi velocity", "method": {"name": "r²SCAN", "program": "The DFT code and BoltzTraP2 26.3.1", "known_error": "In our tests on 28 metals, its plasma frequencies missed the measured ones by 13% in the median and were mostly too high, most of all in the magnets Fe and FeSn, at 1.7 and 2.6 times the measured."}, "notes": ["BoltzTraP2 interpolated the bands from 354 irreducible k-points. The sums over the Fermi surface are at 300 K, without spin–orbit coupling. The plasma frequency is Drude's, unscreened. All electrons are taken to have one mean free path λ, which isn't calculated. Correlations that make electrons heavier are left out."], "structure": {"cell": {"a": 4.175, "c": 7.874}, "sites": [["La", "1a", 0, 0, 0], ["Cu", "1b", 0, 0, 0.5], ["Cu", "1d", 0.5, 0.5, 0.5], ["Cu", "4i", 0, 0.5, 0.3265], ["Ge", "2h", 0.5, 0.5, 0.1651]], "relaxed_in": "r²SCAN", "starting_structure": "a calculated one from the Alexandria database"}, "values": {"plasma_frequency_eV": 5.11, "rms_fermi_velocity_1e5_m_per_s": 6.64, "resistivity_times_mean_free_path_1e-16_ohm_m2": 13.3, "lowest_plasma_frequency_eV": 4.94, "highest_plasma_frequency_eV": 5.45, "resistivity_times_mean_free_path_along_best_axis_1e-16_ohm_m2": 12.7, "resistivity_times_mean_free_path_along_worst_axis_1e-16_ohm_m2": 13.6}, "ground_state": {"method": "r²SCAN", "program": "dft", "energy_above_hull_meV_per_atom": 69, "magnetic_order": "none"}, "notes_on_the_results": {"notes": ["The plasma frequency is 4.94 eV in the ab plane and 5.45 along c, with a root mean square of 5.11. On their own k-mesh, these sums have 0.35 states per eV and atom at the Fermi level.", "The resistivity times λ is 13.6 × 10⁻¹⁶ Ω m² in the ab plane and 12.7 along c, with a harmonic mean of 13.3."]}, "run_times": {"this_property": ["r²SCAN single point with band energies, 2 runs (9 atoms, 384 k-points): 18 s (bands at 65 k-points) and 24 s (bands at 147 k-points) on 4 vCPUs (AMD EPYC).", "r²SCAN single point with band energies, 3 runs (9 atoms, 384 k-points): from 10 s (bands at 354 k-points) to 16 s (bands at 320 k-points) on 16 vCPUs (AMD EPYC), summing to 42 s.", "BoltzTraP2, band interpolation and Boltzmann transport, 3 runs (9 atoms, 7 bands): from 12 s (147 irreducible k-points) to 13 s (65 irreducible k-points) on 4 vCPUs (AMD EPYC), summing to 37 s.", "Together these used 16 vCPU-minutes."]}}